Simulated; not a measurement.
{"formula": "Ti3CNS", "space_group": "P-3m1", "property": "orbital make-up of the electronic states", "method": {"name": "r²SCAN, with Löwdin's projections of the states", "program": "our DFT code", "known_error": "In our tests on 61 crystals, our DFT code and VASP agreed within 0.05 eV on a centre and 1 point on a share nine times in ten, but another choice of orbitals often changes a share by 10 to 60% of itself, and typically moves a centre by 0.1 eV, or by 0.3 for an early metal's d and 0.7 for a metal's p."}, "notes": ["Our DFT code projects the states on free atoms' orbitals, made orthogonal by Löwdin's method, and our own script averages over energy, so counts and shares are approximate.", "A shell's centre is the mean energy of the middle 80% of its filled states, over all its element's atoms, and its marks are the means around their 10% and 90% points. Its count includes its share of the bonds, so a formally empty shell has one too.", "What a shell has below the lowest energy that is counted, as in the 2s bands of N, O and F, is left out, so its count can be short.", "Energies are from the Fermi level, and states are counted down to −12 eV. A shell may have gaps between its marks, so its centre is a mean and needn't be a level. Weight in a distant band can pull a mark far out, and the centre too.", "Densities of states are of both spins, and are converged to about 5%, except beside narrow peaks and in dips. Those at the Fermi level are averaged over about 0.1 eV, so beside a steep edge they take in its tail.", "The rest of the states lies in shells that aren't named, such as most elements' outer s, or in no orbital, as between the atoms. Most metals' empty p shells aren't projected on, so their neighbours' counts and shares take in part of that weight."], "structure": {"cell": {"a": 3.127, "c": 16.164}, "sites": [["Ti", "1a", 0, 0, 0], ["Ti", "1b", 0, 0, 0.5], ["Ti", "2d", "1/3", "2/3", 0.1431], ["Ti", "2d", "1/3", "2/3", 0.3556], ["C", "2d", "1/3", "2/3", 0.5785], ["N", "2d", "1/3", "2/3", 0.9263], ["S", "2c", 0, 0, 0.2474]], "relaxed_in": "r²SCAN", "starting_structure": "a calculated one from the Open Quantum Materials Database"}, "values": {"filled_shells": {"Ti 3d": {"electrons_per_atom": 2.7, "centre_eV": -3.37, "lower_mark_eV": -6.9, "upper_mark_eV": -0.4}, "C 2p": {"electrons_per_atom": 3.4, "centre_eV": -3.66, "lower_mark_eV": -5.3, "upper_mark_eV": -2.5}, "N 2p": {"electrons_per_atom": 4.2, "centre_eV": -5.4, "lower_mark_eV": -6.9, "upper_mark_eV": -4.0}, "S 3p": {"electrons_per_atom": 4.6, "centre_eV": -5.37, "lower_mark_eV": -7.3, "upper_mark_eV": -2.9}}, "states_at_the_fermi_level_per_eV_per_atom": 0.42, "mean_states_per_eV_per_atom_in_ranges_from_the_fermi_level": {"−1.5 to 0 eV": 0.28, "−0.3 to 0 eV": 0.5, "0 to 0.3 eV": 0.34, "0 to 1.5 eV": 0.67}, "shares_at_the_fermi_level_percent": {"Ti 3d": 85, "N 2p": 6, "S 3p": 3, "C 2p": 2, "the rest": 4}, "states_at_the_fermi_level_per_eV_per_atom_of_its_element": {"Ti 3d": 0.72, "C 2p": 0.051, "N 2p": 0.14, "S 3p": 0.076}}, "ground_state": {"method": "r²SCAN", "program": "our DFT code", "energy_above_hull_meV_per_atom": 83, "magnetic_order": "none"}, "notes_on_the_results": {"notes": ["Within 1.5 eV of the Fermi level the density of states, per eV and atom and averaged over about 0.1 eV, is highest (1.13) at the upper end of that range. Within 1.5 eV of the Fermi level it is lowest (0.17) at the lower end of that range."]}, "run_times": {"this_property": ["Our DFT code, r²SCAN single point with density of states (12 atoms, 507 k-points, 2,304-point k-mesh for the density of states): 17 s on 16 vCPUs (Intel Xeon)."]}}